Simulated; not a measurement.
{"formula": "Fe2NiIr", "space_group": "Pmmm", "property": "plasma frequency and Fermi velocity", "method": {"name": "r²SCAN", "program": "The DFT code and BoltzTraP2 26.3.1", "known_error": "In our tests on 28 metals, its plasma frequencies missed the measured ones by 13% in the median and were mostly too high, most of all in the magnets Fe and FeSn, at 1.7 and 2.6 times the measured."}, "notes": ["BoltzTraP2 interpolated the bands from 2340 irreducible k-points. The sums over the Fermi surface are at 300 K, without spin–orbit coupling. The plasma frequency is Drude's, unscreened. All electrons are taken to have one mean free path λ, which isn't calculated. Correlations that make electrons heavier are left out.", "These are the figures of the magnetic order that is given, and can change much with that order.", "The remaining notes are on the crystal's structure and ground state.", "r²SCAN puts the magnetic metals Cr, Fe and Co too low in energy beside many of their compounds, so one that has been made can seem unstable, most of all where that element is among its competing phases.", "r²SCAN can give a metal moments that are too large, or that the real one lacks, and can choose the wrong order."], "structure": {"cell": {"a": 2.767, "b": 3.39, "c": 5.351}, "sites": [["Fe", "2q", 0, 0, 0.2453], ["Ni", "1f", 0.5, 0.5, 0], ["Ir", "1h", 0.5, 0.5, 0.5]], "relaxed_in": "r²SCAN", "starting_structure": "a calculated one from the Alexandria database"}, "values": {"plasma_frequency_eV": 3.66, "rms_fermi_velocity_1e5_m_per_s": 3.03, "resistivity_times_mean_free_path_1e-16_ohm_m2": 12.6, "lowest_plasma_frequency_eV": 2.38, "highest_plasma_frequency_eV": 4.24, "resistivity_times_mean_free_path_along_best_axis_1e-16_ohm_m2": 8.78, "resistivity_times_mean_free_path_along_worst_axis_1e-16_ohm_m2": 32.4}, "ground_state": {"method": "r²SCAN", "program": "dft", "energy_above_hull_meV_per_atom": 73, "magnetic_order": "antiferromagnetic"}, "notes_on_the_results": {"notes": ["The plasma frequency is 4.24 eV along b, 4.06 along a and 2.38 along c, with a root mean square of 3.66. On their own k-mesh, these sums have 0.70 states per eV and atom at the Fermi level.", "The resistivity times λ is 8.78 × 10⁻¹⁶ Ω m² along b, 10.6 along a and 32.4 along c, with a harmonic mean of 12.6."]}, "run_times": {"this_property": ["r²SCAN single point with band energies, 12 runs (8 atoms, 2,048 k-points, spin-polarised): from 36 s (bands at 420 k-points) to 74 s (bands at 320 k-points) on 16 vCPUs (Intel Xeon), summing to 9.1 min.", "BoltzTraP2, band interpolation and Boltzmann transport, 4 runs (8 atoms, 18 bands): from 7 s (144 irreducible k-points) to 41 s (2,340 irreducible k-points) on 4 vCPUs (AMD EPYC), summing to 69 s.", "Together these used 2.5 vCPU-hours."]}}